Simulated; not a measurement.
{"formula": "SrTiTeO6", "space_group": "P312", "property": "Seebeck coefficient against doping and temperature", "of": {"carriers": "holes"}, "method": {"name": "Boltzmann equation at a constant relaxation time, on HSE06's bands with spin–orbit coupling, as our own script fitted them to its levels and r²SCAN's", "program": "The DFT code and BoltzTraP2 26.3.1", "known_error": "In our only tests with gaps over 1 eV in r²SCAN, on three oxides and TiCoSb, whose gaps reach 2.2 eV, it fell short of all 14 measured coefficients, typically by a third."}, "notes": ["BoltzTraP2 interpolated the bands from 56 k-points that symmetry leaves distinct, and misses further points near the edges by about 2 meV.", "Each mass is that of one parabolic band with as many holes and the same conductivity or Seebeck coefficient.", "The values without an axis are for grains of all orientations side by side.", "While one sign of carrier conducts, the coefficient depends on how the relaxation time changes with energy, and not on its length. The second set of values has scattering in proportion to the density of states, which in doped crystals missed measurements by more, nearly always falling short, and sometimes had the wrong sign.", "Doping only moves the Fermi level in the static crystal's bands, which is crude at 10²¹ per cm³. Phonon drag and polarons are left out, and whether the crystal can be so doped or so heated isn't calculated.", "The remaining notes are on the crystal's structure and ground state.", "In a wide-gap oxide of Ti, V, Nb, Ta, Mo or W, the gap in r²SCAN is typically 0 to 15% below the measured edge of absorption, by our tests."], "caution": "Some of these results are doubtful; see the notes after them.", "structure": {"cell": {"a": 5.198, "c": 5.355}, "sites": [["Sr", "1a", 0, 0, 0], ["Ti", "1d", "1/3", "2/3", 0.5], ["Te", "1f", "2/3", "1/3", 0.5], ["O", "6l", 0.3852, 0.006, 0.7019]], "relaxed_in": "r²SCAN", "starting_structure": "a calculated one, made by putting other elements into a structure from the Materials Project or the Crystallography Open Database and relaxing it with the learned potential PET-OMat"}, "values": {"net_doping_per_cm3": [1e+18, 1e+19, 1e+20, 1e+21], "seebeck_coefficient_microvolt_per_K": {"300 K": [784, 586, 387, 186], "600 K": [826, 628, 429, 229], "900 K": [860, 662, 463, 265]}, "seebeck_coefficient_with_scattering_by_density_of_states_microvolt_per_K": {"300 K": [778, 579, 381, 181], "600 K": [816, 618, 419, 218], "900 K": [847, 649, 450, 251]}, "seebeck_coefficient_by_axis_microvolt_per_K": {"a": {"300 K": [791, 593, 394, 194], "600 K": [840, 642, 443, 244], "900 K": [880, 682, 483, 286]}, "c": {"300 K": [779, 580, 381, 180], "600 K": [813, 615, 416, 215], "900 K": [839, 640, 442, 242]}}, "conductivity_over_relaxation_time_1e18_per_ohm_m_s": {"300 K": [0.0043, 0.043, 0.43, 4.1], "600 K": [0.0032, 0.032, 0.32, 3.0], "900 K": [0.0024, 0.024, 0.24, 2.3]}, "conductivity_over_relaxation_time_by_axis_1e18_per_ohm_m_s": {"a": {"300 K": [0.0028, 0.028, 0.28, 2.7], "600 K": [0.0023, 0.023, 0.23, 2.2], "900 K": [0.0019, 0.019, 0.19, 1.8]}, "c": {"300 K": [0.0072, 0.072, 0.71, 6.8], "600 K": [0.005, 0.05, 0.5, 4.7], "900 K": [0.0035, 0.035, 0.35, 3.3]}}, "fermi_level_below_the_valence_band_top_eV": {"300 K": [-0.19, -0.13, -0.07, 0.0], "600 K": [-0.41, -0.3, -0.18, -0.05], "900 K": [-0.66, -0.48, -0.3, -0.12]}, "conductivity_mass_in_electron_masses": {"300 K": [6.6, 6.6, 6.6, 6.9], "600 K": [8.9, 8.9, 8.9, 9.3], "900 K": [12, 12, 12, 12]}, "seebeck_mass_in_electron_masses": {"300 K": [9.5, 9.5, 9.4, 8.5], "600 K": [6.6, 6.6, 6.5, 6.2], "900 K": [5.7, 5.7, 5.7, 5.5]}, "highest_power_factor_over_relaxation_time_1e10_W_per_m_K2_s": {"300 K": 14, "600 K": 16, "900 K": 16}, "doping_at_that_power_factor_per_cm3": {"300 K": 1e+21, "600 K": 1e+21, "900 K": 1e+21}, "seebeck_coefficient_at_that_power_factor_microvolt_per_K": {"300 K": 186, "600 K": 229, "900 K": 265}, "gap_of_these_bands_eV": 4.3}, "ground_state": {"method": "r²SCAN", "program": "dft", "energy_above_hull_meV_per_atom": 0, "magnetic_order": "none"}, "notes_on_the_results": {"notes": ["The holes are so heavy that they may hop rather than move in bands, which the calculation assumes.", "The bands are r²SCAN's, corrected by a fit to HSE06's own levels at 43 k-points. Near the edges the fit misses a point that is left out of it by about 3 meV, on average.", "The bands have a gap of 4.30 eV, against a gap of 3.10 eV in r²SCAN with spin–orbit coupling.", "Within 0.3 eV of their top, the valence bands have maxima at M (one valley, in one spin–orbit branch), at M (3 valleys, in one spin–orbit branch), at A (one valley, 0.14 eV lower), at A (one valley, 0.15 eV lower) and further off at other points. Valleys with a barrier of under 15 meV between them count as one. Where the coupling parts the spins, a valley that is named for a point may lie beside it.", "The highest power factor is sought among the dopings of 10¹⁷ to 10²¹ per cm³ that give the coefficient the carriers' own sign, and leave the Fermi level within 0.5 eV of the gap. At 300, 600 and 900 K it is still rising at one of those limits."]}, "run_times": {"this_property": ["r²SCAN+SOC single point with band energies, 2 runs (9 atoms, 81 k-points): 9 s (bands at 44 k-points) and 18 s (bands at 52 k-points) on 16 vCPUs (AMD EPYC).", "r²SCAN+SOC single point with band energies (9 atoms, 81 k-points, bands at 13 k-points): 12 s on 4 vCPUs (AMD EPYC).", "Gaussian-process model of a hybrid's correction to the bands, 3 runs: 1 to 2 s each on 4 vCPUs (Intel Xeon), summing to 4 s.", "HSE06+SOC single point with band energies, 2 runs (9 atoms, 4×4×4 k-mesh, light settings): 1.7 min (bands at 12 k-points) and 2.1 min (bands at 18 k-points) on 16 vCPUs (AMD EPYC).", "BoltzTraP2, band interpolation and Boltzmann transport (9 atoms, 18 bands, 56 irreducible k-points): 12 s on 4 vCPUs (AMD EPYC).", "BoltzTraP2, band interpolation and search for valleys (9 atoms, 18 bands, 56 irreducible k-points): 3 s on 4 vCPUs (AMD EPYC).", "Together these used 70 vCPU-minutes."]}}